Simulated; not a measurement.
{"formula": "PbMoO4", "space_group": "I4_1/a", "property": "the band gap in LAK, TASK, mTASK or HLE17, semilocal stand-ins for a hybrid", "method": {"name": "a meta-GGA made for gaps, starting from the crystal as relaxed in r²SCAN", "program": "VASP 6.6.1", "settings": {"functional": "TASK"}, "run_in": "TASK", "in_general": "Each meta-GGA is self-consistent on the ground state's structure and magnetic order, without spin–orbit coupling. In our tests against measured gaps, mean errors for s–p semiconductors and wide-gap insulators were: TASK +0.1 and −0.5 eV, mTASK +0.4 and +0.5, LAK −0.2 and −2.4, HLE17 −0.3 and −1.7, and r²SCAN −0.6 and −2.5. All were low for oxides with empty d shells, and TASK averaged −0.7 in oxides and fluorides. VASP gives the levels, and our own scripts find the band edges. Any check in GPAW calls Libxc through a wrapper of our own for LAK and HLE17, and makes some of its PAW files afresh.", "caveats": ["With Tl, Pb or Bi, TASK's gaps lay 0.9 eV over the measured ones on average in our 15 tests, partly for want of spin–orbit coupling."]}, "notes": ["With Tl, Pb or Bi, TASK's gaps lay 0.9 eV over the measured ones on average in our 15 tests, partly for want of spin–orbit coupling."], "structure": {"origin_choice": 2, "cell": {"a": 5.455, "c": 12.067}, "sites": [["Pb", "4a", 0, 0.25, 0.125], ["Mo", "4b", 0, 0.25, 0.625], ["O", "16f", 0.1385, 0.0165, 0.7063]], "relaxed_in": "r²SCAN", "starting_structure": "a measured one from the Crystallography Open Database"}, "values": {"band_gap_in_TASK_in_eV": 3.46, "excess_of_the_least_direct_gap_over_the_band_gap_in_TASK_in_eV": 0.15}, "notes_on_the_results": {"notes": ["Band gap in TASK, by VASP, on the structure that r²SCAN gave: 3.46 eV, indirect, from a point near k = (0.34, 0.4, 0) to a point near k = (0.5, 0.06, 0). The least direct gap is 3.61 eV, at a point near k = (0.47, 0.02, 0). Here k is in the reciprocal axes of the conventional cell.", "Band gap in r²SCAN itself, by our DFT code in the ground state: 2.99 eV, indirect, from a point near k = (0.34, 0.4, 0) to a point near k = (0.47, 0.03, 0.08)."]}, "run_times": {"this_calculation": ["VASP, TASK ground state and band-edge search (12 atoms, 75 k-points): 4.0 min on 16 vCPUs (AMD EPYC)."]}}